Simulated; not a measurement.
{"material": "amorphous SiO₂/largely crystalline HfO₂ with an oxide layer of 75% Ca and 25% Sr", "family": "dipole layers between amorphous silica and largely crystalline hafnia", "design": {"dopant": "Sr", "codopant": "Ca", "share": 75}, "added_cations_1e14_per_cm2": {"Ca": 5.44, "Sr": 1.81}, "method": "Learned potentials made this structure. NEP89 quenched the two films, and PET-MAD relaxed them, and then, with every mass set to 25 u, melted the middle of the stack at 5000 K, held it at 3200 K for 4.5 ps, cooled it to 1400 K in 9 ps and then to 100 K, and relaxed it. r²SCAN at 500 eV (PAW, Γ point, dipole correction) then relaxed it for up to 12 steps, towards 0.12 eV/Å. Atoms tagged 0 stayed where the potentials put them, and those tagged 2 moved as one body. The undoped stacks' and crystalline oxides' values were calculated beforehand in the DFT code, with the same PAW files. A threshold shift is the vacuum step of a blank, which is the same stack with a layer of HfO₂, less this stack's.", "check_against_measurements": "This method missed its check: for six elements, differences between mean shifts were 0.32 V off, where 0.25 was allowed and predicting no change gives 0.44. That supports a large change's direction, and not its size. The other quantities are unchecked. No measured shift was compared for Ca. Measured with Sr alone, in other stacks: the most negative of five caps of unknown dose (Kirsch et al., Applied Physics Letters, 2008), whose shifts were 0.25 to 0.6 V in size (Sivasubramani et al., VLSI Symposium 2007).", "limits": "There is no silicon channel, gate metal or fixed charge, and the layer was put at the interface by hand. The potentials have no explicit long-range electrostatics. PET-MAD's energies favour large dipoles more than r²SCAN's do, so it probably exaggerates differences between layers. The slab's free faces can set its gap. The melt's height is fixed by an assumed volume for each oxide, which the added thickness mostly repeats.", "note": "This is one small glass. Its step scatters from glass to glass by 0.6 to 1.2 V, depending on the layer, so only the mean of many is a prediction. A state's shares are as the DFT code divides it among the atoms, and another division would give other shares.", "zero_of_the_shifts": "The blank only adds HfO₂ to HfO₂, which should shift nothing, yet its vacuum step lies 0.26 ± 0.05 V from that of the stack with no layer, for an unknown cause. So the zero of these shifts is unsure by about that much, and those from the blank were mostly more negative than the measured ones.", "threshold_shift_of_all_cells_V": {"mean": -0.994, "standard_error": 0.088, "cells": 128, "mean_from_the_stack_with_no_layer": -0.729}, "r2SCAN": {"vacuum_step_hafnia_less_silica_eV": -1.669, "slab_gap_eV": 3.155, "highest_filled_state_shares": {"Si": 0.04, "O": 0.95, "Hf": 0.0, "Sr": 0.0, "Ca": 0.01}, "lowest_empty_state_shares": {"Si": 0.0, "O": 0.4, "Hf": 0.59, "Sr": 0.0, "Ca": 0.0}, "threshold_shift_V": 1.048, "largest_force_left_eV_per_angstrom": 0.117, "dopants": {"Ca": {"effective_coordination_number": 5.58, "oxygen_bond_angstrom": 2.352, "share_of_its_oxygens_on_Si": 0.7, "share_of_its_oxygens_on_Hf": 0.41}, "Sr": {"effective_coordination_number": 5.69, "oxygen_bond_angstrom": 2.531, "share_of_its_oxygens_on_Si": 0.46, "share_of_its_oxygens_on_Hf": 0.62}}, "Si_O_Si_bridges": 40, "oxygens_on_one_Si": 16, "O_O_bonds": 0}, "structure_from_the_learned_potentials": {"cell_angstrom": [10.5, 10.5, 29.0], "elements": "Si O O Si Si O O O O Si O O O Si O Si O Si O O O O Si O Si Si Si Si O O Si O O O Si Si Si Si O O O O Si O O O Si O O O O O O O O Si O O O O O O O O O Si O Si O Si O Si O O O Hf O O Hf O Hf Hf Hf O O Hf Hf O Hf O O O Hf O Hf O O O O O Hf Hf O O Hf O Hf O O O O O O Hf Hf O O Hf O O O O O Hf O Hf O O O Hf O Hf O O O Hf Hf O O Hf O O O O Sr Ca Ca O O Ca O O O Ca O Ca O O Sr Ca", "tags": "0111101011101010110111000111001100110100100001010011111111011110001000012122112121212112222112111121222122111121111221221211222222122112121121211111111111111111", "positions_angstrom": [[6.169, 8.598, 8.618], [9.517, 1.455, 12.904], [10.067, 3.206, 9.858], [9.097, 0.249, 11.793], [7.263, 8.4, 14.789], [3.147, 6.063, 6.858], [3.972, 6.305, 16.526], [7.966, 6.501, 6.115], [5.236, 8.15, 9.856], [7.105, 6.546, 12.133], [7.553, 7.283, 13.536], [3.481, 0.656, 8.278], [8.753, 8.587, 15.31], [1.668, 5.991, 7.548], [4.42, 9.064, 12.278], [1.436, 3.488, 6.249], [2.109, 9.412, 10.79], [0.483, 2.027, 13.422], [7.749, 8.847, 8.809], [0.907, 1.102, 17.702], [5.114, 1.226, 10.296], [0.712, 7.291, 11.466], [9.06, 3.06, 6.595], [9.16, 4.525, 7.239], [2.323, 1.757, 8.466], [0.241, 3.907, 11.177], [5.873, 3.723, 12.662], [1.817, 6.447, 10.606], [2.502, 4.258, 5.236], [5.231, 5.897, 5.458], [8.747, 7.814, 9.563], [9.756, 4.732, 12.086], [0.892, 1.212, 8.987], [1.892, 6.64, 9.028], [4.542, 7.855, 11.287], [0.668, 4.594, 15.235], [6.396, 6.218, 6.602], [0.652, 8.9, 10.942], [6.425, 4.864, 7.539], [9.197, 1.808, 7.628], [7.028, 4.916, 12.379], [5.918, 7.503, 7.458], [6.14, 3.351, 6.962], [2.119, 2.193, 6.913], [5.834, 2.175, 8.032], [2.962, 2.638, 9.734], [3.899, 4.96, 5.886], [3.256, 6.793, 11.246], [10.445, 3.09, 5.654], [4.702, 3.563, 6.213], [1.148, 8.454, 14.724], [3.56, 1.501, 12.337], [1.554, 4.874, 10.859], [1.086, 2.768, 12.101], [5.542, 6.766, 11.958], [3.975, 2.218, 10.984], [4.727, 3.663, 11.459], [9.122, 0.85, 10.254], [7.493, 2.953, 6.08], [6.112, 7.802, 15.898], [8.052, 7.07, 10.885], [10.041, 8.743, 9.784], [0.096, 3.229, 14.454], [9.209, 6.753, 8.446], [0.376, 6.528, 6.628], [5.028, 0.92, 8.696], [7.759, 10.006, 12.051], [9.854, 1.72, 9.111], [5.696, 10.062, 8.196], [9.309, 6.097, 6.998], [1.32, 4.409, 7.609], [5.555, 6.57, 16.807], [7.396, 10.141, 21.946], [6.727, 9.941, 17.535], [2.142, 2.405, 23.712], [5.646, 3.777, 22.236], [9.974, 3.425, 17.759], [7.73, 3.31, 15.498], [3.898, 6.36, 23.339], [2.274, 8.869, 20.076], [2.146, 3.775, 22.239], [5.164, 10.126, 16.248], [9.145, 9.027, 22.239], [8.666, 1.112, 19.362], [5.648, 5.215, 23.763], [7.232, 10.231, 19.33], [2.255, 10.279, 18.541], [7.394, 7.615, 21.755], [0.398, 6.362, 23.339], [0.393, 7.614, 21.755], [9.145, 7.656, 23.712], [5.828, 8.725, 20.14], [2.308, 7.934, 16.211], [5.647, 10.465, 23.762], [2.707, 4.916, 17.798], [3.703, 8.758, 17.844], [1.064, 8.968, 17.442], [9.168, 3.588, 20.187], [2.143, 7.655, 23.714], [1.951, 3.672, 19.308], [2.145, 9.026, 22.24], [7.397, 6.362, 23.338], [3.89, 7.614, 21.756], [5.572, 3.666, 20.166], [0.396, 1.112, 23.337], [0.396, 10.14, 21.949], [0.317, 2.41, 19.234], [8.487, 5.96, 18.612], [2.299, 1.245, 19.913], [7.008, 3.212, 17.826], [0.392, 2.364, 21.753], [3.011, 6.15, 19.365], [1.421, 6.329, 17.166], [5.84, 3.324, 16.021], [7.342, 7.078, 19.703], [9.146, 10.465, 23.762], [3.889, 2.364, 21.753], [7.391, 2.748, 19.676], [0.397, 4.891, 21.949], [2.146, 10.464, 23.763], [4.208, 3.466, 17.602], [5.643, 2.407, 23.708], [3.446, 9.566, 15.413], [3.976, 7.786, 19.574], [2.148, 5.214, 23.764], [3.896, 1.113, 23.337], [9.143, 2.407, 23.708], [3.896, 4.89, 21.949], [5.643, 7.656, 23.71], [9.146, 3.778, 22.237], [5.868, 1.176, 19.695], [7.396, 1.113, 23.335], [3.895, 10.14, 21.949], [3.848, 0.827, 17.863], [1.365, 5.64, 14.244], [5.645, 9.028, 22.238], [4.088, 2.248, 19.414], [7.391, 2.366, 21.752], [1.82, 3.91, 16.178], [8.516, 4.489, 17.036], [9.147, 5.215, 23.762], [8.591, 8.609, 19.727], [7.397, 4.892, 21.947], [5.137, 4.065, 14.104], [3.088, 4.828, 12.956], [10.121, 7.116, 13.813], [2.676, 1.812, 16.047], [6.484, 5.327, 16.456], [6.71, 2.396, 12.746], [5.826, 0.324, 12.604], [5.06, 1.52, 15.614], [5.722, 6.875, 18.442], [6.411, 9.773, 14.595], [8.521, 3.523, 13.471], [9.741, 5.304, 15.63], [10.358, 10.05, 15.826], [10.393, 9.749, 12.124], [1.298, 0.981, 14.304], [0.375, 7.189, 19.172], [2.539, 9.948, 13.065]]}, "structure_after_r2SCAN": {"cell_angstrom": [10.5, 10.5, 29.0], "elements": "Si O O Si Si O O O O Si O O O Si O Si O Si O O O O Si O Si Si Si Si O O Si O O O Si Si Si Si O O O O Si O O O Si O O O O O O O O Si O O O O O O O O O Si O Si O Si O Si O O O Hf O O Hf O Hf Hf Hf O O Hf Hf O Hf O O O Hf O Hf O O O O O Hf Hf O O Hf O Hf O O O O O O Hf Hf O O Hf O O O O O Hf O Hf O O O Hf O Hf O O O Hf Hf O O Hf O O O O Sr Ca Ca O O Ca O O O Ca O Ca O O Sr Ca", "tags": "0111101011101010110111000111001100110100100001010011111111011110001000012122112121212112222112111121222122111121111221221211222222122112121121211111111111111111", "positions_angstrom": [[6.169, 8.598, 8.618], [9.519, 1.369, 12.899], [10.084, 3.244, 9.783], [9.106, 0.202, 11.755], [7.431, 8.278, 14.654], [3.147, 6.063, 6.858], [4.173, 6.086, 16.195], [7.966, 6.501, 6.115], [5.282, 8.105, 9.856], [7.159, 6.497, 12.031], [7.696, 7.138, 13.434], [3.481, 0.656, 8.278], [8.919, 8.445, 15.177], [1.668, 5.991, 7.548], [4.482, 9.082, 12.243], [1.436, 3.488, 6.249], [2.146, 9.406, 10.69], [0.526, 1.943, 13.277], [7.749, 8.847, 8.809], [1.11, 0.922, 17.401], [5.088, 1.201, 10.297], [0.754, 7.292, 11.397], [9.06, 3.06, 6.595], [9.16, 4.525, 7.239], [2.323, 1.757, 8.466], [0.344, 3.888, 11.089], [6.016, 3.63, 12.427], [1.87, 6.415, 10.597], [2.502, 4.258, 5.236], [5.231, 5.897, 5.458], [8.766, 7.836, 9.526], [9.902, 4.788, 11.99], [0.892, 1.212, 8.987], [1.892, 6.64, 9.028], [4.601, 7.86, 11.279], [0.885, 4.54, 15.016], [6.396, 6.218, 6.602], [0.691, 8.894, 10.851], [6.425, 4.864, 7.539], [9.197, 1.808, 7.628], [7.1, 4.864, 12.123], [5.918, 7.503, 7.458], [6.14, 3.351, 6.962], [2.119, 2.193, 6.913], [5.834, 2.175, 8.032], [2.961, 2.644, 9.72], [3.899, 4.96, 5.886], [3.304, 6.836, 11.215], [10.445, 3.09, 5.654], [4.702, 3.563, 6.213], [1.281, 8.362, 14.461], [3.582, 1.541, 12.352], [1.704, 4.836, 10.878], [1.039, 2.596, 11.886], [5.576, 6.761, 12.009], [3.962, 2.219, 10.968], [4.764, 3.652, 11.355], [9.117, 0.863, 10.247], [7.493, 2.953, 6.08], [6.252, 7.655, 15.704], [8.074, 7.069, 10.816], [10.071, 8.753, 9.71], [0.243, 3.218, 14.233], [9.209, 6.753, 8.446], [0.376, 6.528, 6.628], [5.028, 0.92, 8.696], [7.787, 9.91, 11.973], [9.854, 1.72, 9.111], [5.696, 10.062, 8.196], [9.309, 6.097, 6.998], [1.32, 4.409, 7.609], [5.745, 6.359, 16.536], [7.621, 9.934, 21.619], [6.933, 9.743, 17.282], [2.368, 2.199, 23.385], [5.872, 3.57, 21.91], [10.284, 3.328, 17.46], [7.978, 3.101, 15.266], [4.123, 6.154, 23.012], [2.496, 8.692, 19.758], [2.371, 3.569, 21.912], [5.3, 9.943, 16.067], [9.37, 8.821, 21.912], [8.912, 0.938, 19.013], [5.874, 5.009, 23.436], [7.47, 10.061, 19.052], [2.47, 10.106, 18.22], [7.62, 7.409, 21.428], [0.623, 6.156, 23.012], [0.618, 7.408, 21.428], [9.371, 7.45, 23.385], [6.053, 8.54, 19.82], [2.435, 7.767, 15.896], [5.873, 10.259, 23.435], [2.926, 4.725, 17.488], [3.932, 8.579, 17.537], [1.253, 8.768, 17.177], [9.396, 3.396, 19.865], [2.368, 7.449, 23.387], [2.244, 3.459, 19.033], [2.37, 8.82, 21.914], [7.623, 6.155, 23.011], [4.116, 7.408, 21.429], [5.791, 3.477, 19.851], [0.621, 0.906, 23.01], [0.621, 9.933, 21.622], [0.543, 2.228, 18.921], [8.707, 5.807, 18.325], [2.506, 1.034, 19.61], [7.244, 3.077, 17.555], [0.617, 2.157, 21.426], [3.18, 5.996, 19.033], [1.6, 6.118, 16.856], [6.082, 3.124, 15.776], [7.552, 6.922, 19.39], [9.371, 10.259, 23.436], [4.115, 2.157, 21.426], [7.612, 2.556, 19.369], [0.623, 4.685, 21.622], [2.372, 10.258, 23.436], [4.448, 3.3, 17.314], [5.868, 2.2, 23.381], [3.536, 9.505, 15.211], [4.182, 7.599, 19.262], [2.374, 5.007, 23.437], [4.122, 0.906, 23.01], [9.368, 2.2, 23.381], [4.122, 4.684, 21.622], [5.869, 7.45, 23.384], [9.372, 3.571, 21.91], [6.098, 0.996, 19.39], [7.622, 0.907, 23.008], [4.12, 9.933, 21.622], [4.084, 0.661, 17.574], [1.574, 5.647, 14.076], [5.871, 8.821, 21.911], [4.29, 2.084, 19.109], [7.617, 2.16, 21.425], [2.095, 3.773, 15.825], [8.758, 4.335, 16.766], [9.372, 5.009, 23.436], [8.832, 8.442, 19.457], [7.622, 4.686, 21.62], [5.394, 3.925, 13.929], [3.505, 5.115, 12.984], [10.216, 6.976, 13.594], [2.92, 1.648, 15.665], [6.722, 5.163, 16.159], [6.887, 2.329, 12.424], [5.898, 0.315, 12.6], [5.287, 1.335, 15.326], [5.897, 6.634, 18.173], [6.574, 9.632, 14.44], [8.643, 3.514, 13.25], [9.928, 5.235, 15.385], [10.506, 9.95, 15.619], [10.43, 9.726, 12.043], [1.338, 0.893, 14.155], [0.573, 7.014, 18.858], [2.559, 9.892, 12.932]]}, "run_times": ["melt and quench of 2 cells with the learned potential PET-MAD, 64 runs (160 atoms): 1,913 to 5,039 s each on 4 vCPUs (AMD EPYC, Intel Xeon).", "r²SCAN relaxation, 128 runs (160 atoms): 140 to 830 s each on 16 vCPUs (AMD EPYC, Intel Xeon).", "HSE06 single point, 4 runs (160 atoms): 437 to 638 s each on 16 vCPUs (AMD EPYC)."]}